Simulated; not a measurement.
{"material": "amorphous Ba₂Nd₂O₅ on 4H-SiC", "family": "amorphous insulators on GaN and silicon carbide", "design": {"channel": "4H-SiC", "host": "Nd", "guest": "Ba", "share": 0.5, "nitrogen": 0}, "what": "one periodic stack of amorphous Ba₂Nd₂O₅ and 4H-SiC(0001), with two interfaces", "formula": "Ba18Nd18C120H24O57Si120", "method": "Quenched from the melt with the learned potential PET-MAD, and partly relaxed in r²SCAN (our DFT code) with the channel's inner planes held. The barriers use this stack's line-up, HSE06 edges for the channel, and dielectric-dependent PBE0 edges for the vibrating glass. The channel is two mirrored halves, whose backs are capped with hydrogen and face each other across a gap.", "check_against_measurements": {"summary": "Barriers for holes were compared with 18 photoemission values from three groups, mostly of simple oxides on GaN. A change of insulator within one group's values was 0.63 eV off, against 1.03 eV for predicting no change, but among the metal oxides alone it was hardly better than predicting no change. Barriers for electrons failed the same check (1.6 eV off, no better than no change), and oxynitrides, the interface's own dipole and the other properties are unchecked.", "properties": {"barrier for holes": {"bar": "missed, with an error in a change of 0.63 eV, where 0.5 was allowed and predicting no change gives 1.03", "least_change_taken_as_resolved": "0.65 eV"}}, "failed": {"barrier for electrons": "an error in a change of 1.63 eV, against a bar of 0.50 and 1.60 for predicting no change"}}, "known_limit": "Against 12 measured cases on GaN and SiC, ten of this method's conduction edges were within about 0.8 eV, as often high as low. MgO's was about 3 eV too low, and that of an oxide of Al and Ti 1.5 eV too high. So a change in the barrier for electrons between insulators was no better than predicting none. Where our DFT code holds a lanthanide's 4f shell in the core, it uses pslibrary's PAW files with an added f projector. That projector was set by agreement with VASP, so a repeat in VASP isn't wholly independent.", "caveats": ["The learned potential treated Nd as La. DFT has Nd with its 4f shell in the core, so the edges leave out any 4f levels.", "By our own rule, a cell is partly crystallised if its cations' strongest Bragg peak is over half a perfect crystal's. Glassy ones have 0.15 to 0.4 of it, and some lie between.", "The hybrid's gaps of these glasses can miss those of real films by about 2 eV either way. Silica's is 9.9 eV against a measured 8.9 (Afanas'ev and Stesmans, 2000), and MgO's barriers on GaN are 2.3 eV for holes and 0.1 for electrons, against a measured 1.2 and 2.8 (Supardan and colleagues, 2019)."], "quench_ps": 13.8, "partly_crystallised": false, "strongest_bragg_peak_of_the_cations": 0.372, "barriers_ev": {"electrons": -0.057, "holes": 1.054}, "r2scan_gap_at_one_k_point_ev": 0.993, "largest_force_left_ev_angstrom": 0.342, "structure_from_learned_potential": {"lattice_angstrom": [[9.228, 5.328, 0.0], [-9.228, 5.328, 0.0], [0.0, 0.0, 49.013]], "sites_fractional": [["Si", 0.0003, 0.5006, 0.5517], ["Si", 0.1672, 0.8318, 0.5595], ["Si", 0.9946, 0.0008, 0.5603], ["Si", 0.1618, 0.3328, 0.5606], ["Si", 0.333, 0.6639, 0.5605], ["Si", 0.3281, 0.1657, 0.5608], ["Si", 0.5019, 0.5011, 0.5615], ["Si", 0.6625, 0.8349, 0.5606], ["Si", 0.4999, 0.0067, 0.5598], ["Si", 0.6731, 0.3384, 0.5595], ["Si", 0.8356, 0.6705, 0.5597], ["Si", 0.8289, 0.1688, 0.559], ["C", 0.1695, 0.6676, 0.5459], ["C", 0.3309, 0.0008, 0.5468], ["C", 0.1628, 0.1671, 0.5473], ["C", 0.3329, 0.4981, 0.5475], ["C", 0.4966, 0.8347, 0.5473], ["C", 0.5002, 0.3334, 0.548], ["C", 0.6666, 0.6684, 0.5474], ["C", 0.8294, 0.0006, 0.5469], ["C", 0.6655, 0.1697, 0.5458], ["C", 0.8348, 0.505, 0.5451], ["C", 0.0014, 0.8362, 0.547], ["C", 0.9982, 0.3322, 0.5454], ["Si", 0.1682, 0.6677, 0.507], ["Si", 0.3329, 0.0006, 0.5082], ["Si", 0.1662, 0.1667, 0.5084], ["Si", 0.3338, 0.4995, 0.5085], ["Si", 0.4996, 0.8335, 0.5084], ["Si", 0.4995, 0.333, 0.5087], ["Si", 0.6664, 0.6671, 0.5085], ["Si", 0.8323, 0.9996, 0.5082], ["Si", 0.6658, 0.1667, 0.5077], ["Si", 0.8327, 0.5008, 0.5068], ["Si", 0.0003, 0.8345, 0.5082], ["Si", 0.9998, 0.3323, 0.5069], ["C", 0.1667, 0.5, 0.495], ["C", 0.3333, 0.8333, 0.495], ["C", 0.1667, 1.0, 0.495], ["C", 0.3333, 0.3333, 0.495], ["C", 0.5, 0.6667, 0.495], ["C", 0.5, 0.1667, 0.495], ["C", 0.6667, 0.5, 0.495], ["C", 0.8333, 0.8333, 0.495], ["C", 0.6667, 1.0, 0.495], ["C", 0.8333, 0.3333, 0.495], ["C", 0.0, 0.6667, 0.495], ["C", 0.0, 0.1667, 0.495], ["Si", 0.1667, 0.5, 0.4564], ["Si", 0.3333, 0.8333, 0.4564], ["Si", 0.1667, 1.0, 0.4564], ["Si", 0.3333, 0.3333, 0.4564], ["Si", 0.5, 0.6667, 0.4564], ["Si", 0.5, 0.1667, 0.4564], ["Si", 0.6667, 0.5, 0.4564], ["Si", 0.8333, 0.8333, 0.4564], ["Si", 0.6667, 1.0, 0.4564], ["Si", 0.8333, 0.3333, 0.4564], ["Si", 0.0, 0.6667, 0.4564], ["Si", 0.0, 0.1667, 0.4564], ["C", 0.1667, 0.6667, 0.4435], ["C", 0.3333, 0.0, 0.4435], ["C", 0.1667, 0.1667, 0.4435], ["C", 0.3333, 0.5, 0.4435], ["C", 0.5, 0.8333, 0.4435], ["C", 0.5, 0.3333, 0.4435], ["C", 0.6667, 0.6667, 0.4435], ["C", 0.8333, 0.0, 0.4435], ["C", 0.6667, 0.1667, 0.4435], ["C", 0.8333, 0.5, 0.4435], ["C", 0.0, 0.8333, 0.4435], ["C", 0.0, 0.3333, 0.4435], ["Si", 0.1667, 0.6667, 0.405], ["Si", 0.3333, 0.0, 0.405], ["Si", 0.1667, 0.1667, 0.405], ["Si", 0.3333, 0.5, 0.405], ["Si", 0.5, 0.8333, 0.405], ["Si", 0.5, 0.3333, 0.405], ["Si", 0.6667, 0.6667, 0.405], ["Si", 0.8333, 0.0, 0.405], ["Si", 0.6667, 0.1667, 0.405], ["Si", 0.8333, 0.5, 0.405], ["Si", 0.0, 0.8333, 0.405], ["Si", 0.0, 0.3333, 0.405], ["C", 1.0, 0.5, 0.3923], ["C", 0.1667, 0.8333, 0.3923], ["C", 0.0, 0.0, 0.3923], ["C", 0.1667, 0.3333, 0.3923], ["C", 0.3333, 0.6667, 0.3923], ["C", 0.3333, 0.1667, 0.3923], ["C", 0.5, 0.5, 0.3923], ["C", 0.6667, 0.8333, 0.3923], ["C", 0.5, 1.0, 0.3923], ["C", 0.6667, 0.3333, 0.3923], ["C", 0.8333, 0.6667, 0.3923], ["C", 0.8333, 0.1667, 0.3923], ["Si", 1.0, 0.5, 0.3536], ["Si", 0.1667, 0.8333, 0.3536], ["Si", 0.0, 0.0, 0.3536], ["Si", 0.1667, 0.3333, 0.3536], ["Si", 0.3333, 0.6667, 0.3536], ["Si", 0.3333, 0.1667, 0.3536], ["Si", 0.5, 0.5, 0.3536], ["Si", 0.6667, 0.8333, 0.3536], ["Si", 0.5, 1.0, 0.3536], ["Si", 0.6667, 0.3333, 0.3536], ["Si", 0.8333, 0.6667, 0.3536], ["Si", 0.8333, 0.1667, 0.3536], ["C", 0.1667, 0.6667, 0.3408], ["C", 0.3333, 0.0, 0.3408], ["C", 0.1667, 0.1667, 0.3408], ["C", 0.3333, 0.5, 0.3408], ["C", 0.5, 0.8333, 0.3408], ["C", 0.5, 0.3333, 0.3408], ["C", 0.6667, 0.6667, 0.3408], ["C", 0.8333, 0.0, 0.3408], ["C", 0.6667, 0.1667, 0.3408], ["C", 0.8333, 0.5, 0.3408], ["C", 0.0, 0.8333, 0.3408], ["C", 0.0, 0.3333, 0.3408], ["H", 0.1667, 0.6667, 0.3189], ["H", 0.3333, 0.0, 0.3189], ["H", 0.1667, 0.1667, 0.3189], ["H", 0.3333, 0.5, 0.3189], ["H", 0.5, 0.8333, 0.3189], ["H", 0.5, 0.3333, 0.3189], ["H", 0.6667, 0.6667, 0.3189], ["H", 0.8333, 0.0, 0.3189], ["H", 0.6667, 0.1667, 0.3189], ["H", 0.8333, 0.5, 0.3189], ["H", 0.0, 0.8333, 0.3189], ["H", 0.0, 0.3333, 0.3189], ["Si", 0.0014, 0.505, 0.9984], ["Si", 0.1642, 0.8345, 0.9988], ["Si", 0.9961, 0.9973, 0.0097], ["Si", 0.1667, 0.3369, 0.0091], ["Si", 0.3335, 0.6698, 0.9978], ["Si", 0.3284, 0.1645, 0.9986], ["Si", 0.4978, 0.4966, 0.998], ["Si", 0.6648, 0.8355, 0.999], ["Si", 0.4972, 0.9995, 0.9987], ["Si", 0.6698, 0.3321, 0.9978], ["Si", 0.8272, 0.6657, 0.9975], ["Si", 0.8452, 0.1698, 0.0002], ["C", 0.1673, 0.669, 0.012], ["C", 0.3311, 0.0012, 0.0123], ["C", 0.1647, 0.1672, 0.0138], ["C", 0.3352, 0.5024, 0.0126], ["C", 0.4985, 0.834, 0.0123], ["C", 0.4993, 0.3306, 0.0114], ["C", 0.6625, 0.6659, 0.0117], ["C", 0.8312, 0.9998, 0.0143], ["C", 0.6716, 0.1661, 0.0113], ["C", 0.8327, 0.5015, 0.0115], ["C", 0.9963, 0.8306, 0.0132], ["C", 0.0011, 0.3386, 0.0141], ["Si", 0.1673, 0.6678, 0.0506], ["Si", 0.3338, 0.0002, 0.0508], ["Si", 0.1675, 0.1668, 0.0532], ["Si", 0.3349, 0.502, 0.0519], ["Si", 0.4991, 0.8333, 0.0507], ["Si", 0.501, 0.3329, 0.0504], ["Si", 0.6656, 0.6657, 0.0505], ["Si", 0.8313, 0.9994, 0.0527], ["Si", 0.6671, 0.1666, 0.0505], ["Si", 0.8327, 0.5004, 0.0504], ["Si", 0.9989, 0.8311, 0.0521], ["Si", 0.9992, 0.3349, 0.0526], ["C", 0.1667, 0.5, 0.0641], ["C", 0.3333, 0.8333, 0.0641], ["C", 0.1667, 1.0, 0.0641], ["C", 0.3333, 0.3333, 0.0641], ["C", 0.5, 0.6667, 0.0641], ["C", 0.5, 0.1667, 0.0641], ["C", 0.6667, 0.5, 0.0641], ["C", 0.8333, 0.8333, 0.0641], ["C", 0.6667, 1.0, 0.0641], ["C", 0.8333, 0.3333, 0.0641], ["C", 0.0, 0.6667, 0.0641], ["C", 0.0, 0.1667, 0.0641], ["Si", 0.1667, 0.5, 0.1027], ["Si", 0.3333, 0.8333, 0.1027], ["Si", 0.1667, 1.0, 0.1027], ["Si", 0.3333, 0.3333, 0.1027], ["Si", 0.5, 0.6667, 0.1027], ["Si", 0.5, 0.1667, 0.1027], ["Si", 0.6667, 0.5, 0.1027], ["Si", 0.8333, 0.8333, 0.1027], ["Si", 0.6667, 1.0, 0.1027], ["Si", 0.8333, 0.3333, 0.1027], ["Si", 0.0, 0.6667, 0.1027], ["Si", 0.0, 0.1667, 0.1027], ["C", 0.1667, 0.6667, 0.1156], ["C", 0.3333, 0.0, 0.1156], ["C", 0.1667, 0.1667, 0.1156], ["C", 0.3333, 0.5, 0.1156], ["C", 0.5, 0.8333, 0.1156], ["C", 0.5, 0.3333, 0.1156], ["C", 0.6667, 0.6667, 0.1156], ["C", 0.8333, 0.0, 0.1156], ["C", 0.6667, 0.1667, 0.1156], ["C", 0.8333, 0.5, 0.1156], ["C", 0.0, 0.8333, 0.1156], ["C", 0.0, 0.3333, 0.1156], ["Si", 0.1667, 0.6667, 0.1541], ["Si", 0.3333, 0.0, 0.1541], ["Si", 0.1667, 0.1667, 0.1541], ["Si", 0.3333, 0.5, 0.1541], ["Si", 0.5, 0.8333, 0.1541], ["Si", 0.5, 0.3333, 0.1541], ["Si", 0.6667, 0.6667, 0.1541], ["Si", 0.8333, 0.0, 0.1541], ["Si", 0.6667, 0.1667, 0.1541], ["Si", 0.8333, 0.5, 0.1541], ["Si", 0.0, 0.8333, 0.1541], ["Si", 0.0, 0.3333, 0.1541], ["C", 1.0, 0.5, 0.1668], ["C", 0.1667, 0.8333, 0.1668], ["C", 0.0, 0.0, 0.1668], ["C", 0.1667, 0.3333, 0.1668], ["C", 0.3333, 0.6667, 0.1668], ["C", 0.3333, 0.1667, 0.1668], ["C", 0.5, 0.5, 0.1668], ["C", 0.6667, 0.8333, 0.1668], ["C", 0.5, 1.0, 0.1668], ["C", 0.6667, 0.3333, 0.1668], ["C", 0.8333, 0.6667, 0.1668], ["C", 0.8333, 0.1667, 0.1668], ["Si", 1.0, 0.5, 0.2055], ["Si", 0.1667, 0.8333, 0.2055], ["Si", 0.0, 0.0, 0.2055], ["Si", 0.1667, 0.3333, 0.2055], ["Si", 0.3333, 0.6667, 0.2055], ["Si", 0.3333, 0.1667, 0.2055], ["Si", 0.5, 0.5, 0.2055], ["Si", 0.6667, 0.8333, 0.2055], ["Si", 0.5, 1.0, 0.2055], ["Si", 0.6667, 0.3333, 0.2055], ["Si", 0.8333, 0.6667, 0.2055], ["Si", 0.8333, 0.1667, 0.2055], ["C", 0.1667, 0.6667, 0.2184], ["C", 0.3333, 0.0, 0.2184], ["C", 0.1667, 0.1667, 0.2184], ["C", 0.3333, 0.5, 0.2184], ["C", 0.5, 0.8333, 0.2184], ["C", 0.5, 0.3333, 0.2184], ["C", 0.6667, 0.6667, 0.2184], ["C", 0.8333, 0.0, 0.2184], ["C", 0.6667, 0.1667, 0.2184], ["C", 0.8333, 0.5, 0.2184], ["C", 0.0, 0.8333, 0.2184], ["C", 0.0, 0.3333, 0.2184], ["H", 0.1667, 0.6667, 0.2402], ["H", 0.3333, 0.0, 0.2402], ["H", 0.1667, 0.1667, 0.2402], ["H", 0.3333, 0.5, 0.2402], ["H", 0.5, 0.8333, 0.2402], ["H", 0.5, 0.3333, 0.2402], ["H", 0.6667, 0.6667, 0.2402], ["H", 0.8333, 0.0, 0.2402], ["H", 0.6667, 0.1667, 0.2402], ["H", 0.8333, 0.5, 0.2402], ["H", 0.0, 0.8333, 0.2402], ["H", 0.0, 0.3333, 0.2402], ["O", 0.8921, 0.1744, 0.9684], ["Nd", 0.9375, 0.4575, 0.8166], ["O", 0.1719, 0.9433, 0.7136], ["Nd", 0.2031, 0.7996, 0.6833], ["Ba", 0.6798, 0.616, 0.8608], ["O", 0.0155, 0.3177, 0.8437], ["Ba", 0.5289, 0.2514, 0.6249], ["O", 0.0013, 0.5788, 0.7098], ["O", 0.7274, 0.7073, 0.7264], ["O", 0.5364, 0.5253, 0.6544], ["O", 0.597, 0.272, 0.6976], ["O", 0.2715, 0.578, 0.731], ["O", 0.6712, 0.9164, 0.6512], ["O", 0.7915, 0.2558, 0.9019], ["O", 0.3333, 0.9811, 0.6488], ["Ba", 0.2874, 0.8314, 0.9288], ["O", 0.3364, 0.6604, 0.9651], ["O", 0.2234, 0.2671, 0.7273], ["O", 0.7506, 0.9506, 0.9112], ["Nd", 0.4862, 0.2983, 0.9353], ["O", 0.9035, 0.9218, 0.7816], ["O", 0.6045, 0.3635, 0.7683], ["O", 0.4312, 0.1098, 0.9055], ["O", 0.8332, 0.1857, 0.5916], ["O", 0.0057, 0.0091, 0.847], ["Ba", 0.4956, 0.8301, 0.8181], ["O", 0.7083, 0.3629, 0.5917], ["O", 0.6524, 0.8335, 0.594], ["Ba", 0.1592, 0.7167, 0.7503], ["Nd", 0.3119, 0.462, 0.6268], ["O", 0.8283, 0.6776, 0.9649], ["Nd", 0.7104, 0.707, 0.6253], ["O", 0.3592, 0.9969, 0.7862], ["O", 0.6723, 0.3248, 0.9644], ["Ba", 0.1213, 0.8727, 0.8131], ["Nd", 0.6026, 0.1968, 0.8676], ["Nd", 0.4507, 0.8503, 0.6246], ["O", 0.4699, 0.6494, 0.8553], ["O", 0.6837, 0.0566, 0.8458], ["Nd", 0.1941, 0.0508, 0.8802], ["O", 0.1411, 0.3321, 0.5936], ["O", 0.9824, 0.997, 0.5939], ["O", 0.1545, 0.651, 0.8323], ["O", 0.2948, 0.1636, 0.9665], ["O", 0.1536, 0.2448, 0.6515], ["Ba", 0.4151, 0.099, 0.7384], ["O", 0.4905, 0.9999, 0.9658], ["O", 0.215, 0.5775, 0.9057], ["Nd", 0.2278, 0.524, 0.8627], ["O", 0.479, 0.4846, 0.9652], ["O", 0.3142, 0.1568, 0.5941], ["Ba", 0.3252, 0.227, 0.6858], ["O", 0.8365, 0.1615, 0.7152], ["Nd", 0.9992, 0.1379, 0.8076], ["Ba", 0.891, 0.5523, 0.9262], ["O", 0.0652, 0.8443, 0.9052], ["Ba", 0.9635, 0.5257, 0.617], ["Nd", 0.4549, 0.2389, 0.8051], ["Ba", 0.0796, 0.3904, 0.693], ["Nd", 0.9125, 0.1332, 0.6279], ["Ba", 0.4974, 0.7049, 0.7004], ["O", 0.9585, 0.7496, 0.6497], ["Ba", 0.552, 0.6869, 0.9287], ["Nd", 0.2763, 0.4262, 0.7634], ["O", 0.1673, 0.8115, 0.5927], ["O", 0.5081, 0.5066, 0.5951], ["Ba", 0.7707, 0.5584, 0.6898], ["O", 0.2376, 0.2356, 0.7966], ["O", 0.6851, 0.865, 0.9668], ["O", 0.1115, 0.1851, 0.9039], ["O", 0.6869, 0.3948, 0.8363], ["O", 0.9396, 0.6212, 0.7839], ["Nd", 0.8875, 0.1147, 0.8762], ["Nd", 0.6657, 0.1082, 0.6835], ["Nd", 0.7186, 0.6458, 0.7705], ["O", 0.3243, 0.6542, 0.5939], ["Ba", 0.8234, 0.3563, 0.7461], ["Nd", 0.7015, 0.096, 0.9386], ["Nd", 0.131, 0.9502, 0.6224], ["O", 0.1425, 0.8365, 0.9667], ["O", 0.5041, 0.0232, 0.5929], ["O", 0.2806, 0.6376, 0.6559], ["O", 0.8446, 0.6685, 0.5929], ["O", 0.4997, 0.6129, 0.7841], ["O", 0.6216, 0.4936, 0.9062], ["Ba", 0.9624, 0.0002, 0.7304], ["O", 0.0042, 0.4912, 0.966], ["O", 0.8581, 0.2852, 0.6528], ["Ba", 0.1522, 0.3918, 0.9416], ["O", 0.3712, 0.1018, 0.8455], ["Ba", 0.9794, 0.9468, 0.943], ["O", 0.4381, 0.9111, 0.7047], ["O", 0.0128, 0.3493, 0.7815]]}, "structure_after_r2scan": {"lattice_angstrom": [[9.228, 5.328, 0.0], [-9.228, 5.328, 0.0], [0.0, 0.0, 49.013]], "sites_fractional": [["Si", 1.0, 0.499, 0.5493], ["Si", 0.1654, 0.8315, 0.5593], ["Si", 0.996, 0.9993, 0.5608], ["Si", 0.1651, 0.3346, 0.561], ["Si", 0.3356, 0.6649, 0.561], ["Si", 0.3292, 0.1644, 0.5605], ["Si", 0.5025, 0.4992, 0.5613], ["Si", 0.6624, 0.8327, 0.5601], ["Si", 0.4995, 0.0049, 0.5596], ["Si", 0.6734, 0.3353, 0.5594], ["Si", 0.8345, 0.6694, 0.5593], ["Si", 0.8287, 0.1659, 0.5593], ["C", 0.1692, 0.6661, 0.5464], ["C", 0.3306, 0.9991, 0.5465], ["C", 0.1635, 0.1673, 0.5476], ["C", 0.3341, 0.4988, 0.5477], ["C", 0.4972, 0.8342, 0.5471], ["C", 0.5011, 0.332, 0.5478], ["C", 0.666, 0.6667, 0.547], ["C", 0.8309, 0.9992, 0.5471], ["C", 0.6661, 0.1675, 0.5457], ["C", 0.8348, 0.5034, 0.545], ["C", 0.0006, 0.8352, 0.5467], ["C", 0.9991, 0.3314, 0.5458], ["Si", 0.1684, 0.6676, 0.507], ["Si", 0.3327, 0.0004, 0.5082], ["Si", 0.1663, 0.1668, 0.5087], ["Si", 0.3343, 0.4996, 0.5087], ["Si", 0.4997, 0.8333, 0.5085], ["Si", 0.4996, 0.3324, 0.5088], ["Si", 0.6663, 0.667, 0.5085], ["Si", 0.8324, 0.9992, 0.5085], ["Si", 0.6657, 0.166, 0.5079], ["Si", 0.8325, 0.5005, 0.5065], ["Si", 0.0001, 0.8348, 0.5082], ["Si", 0.9999, 0.3318, 0.5069], ["C", 0.1667, 0.5, 0.495], ["C", 0.3333, 0.8333, 0.495], ["C", 0.1667, 1.0, 0.495], ["C", 0.3333, 0.3333, 0.495], ["C", 0.5, 0.6667, 0.495], ["C", 0.5, 0.1667, 0.495], ["C", 0.6667, 0.5, 0.495], ["C", 0.8333, 0.8333, 0.495], ["C", 0.6667, 1.0, 0.495], ["C", 0.8333, 0.3333, 0.495], ["C", 0.0, 0.6667, 0.495], ["C", 0.0, 0.1667, 0.495], ["Si", 0.1667, 0.5, 0.4564], ["Si", 0.3333, 0.8333, 0.4564], ["Si", 0.1667, 1.0, 0.4564], ["Si", 0.3333, 0.3333, 0.4564], ["Si", 0.5, 0.6667, 0.4564], ["Si", 0.5, 0.1667, 0.4564], ["Si", 0.6667, 0.5, 0.4564], ["Si", 0.8333, 0.8333, 0.4564], ["Si", 0.6667, 1.0, 0.4564], ["Si", 0.8333, 0.3333, 0.4564], ["Si", 0.0, 0.6667, 0.4564], ["Si", 0.0, 0.1667, 0.4564], ["C", 0.1667, 0.6667, 0.4435], ["C", 0.3333, 0.0, 0.4435], ["C", 0.1667, 0.1667, 0.4435], ["C", 0.3333, 0.5, 0.4435], ["C", 0.5, 0.8333, 0.4435], ["C", 0.5, 0.3333, 0.4435], ["C", 0.6667, 0.6667, 0.4435], ["C", 0.8333, 0.0, 0.4435], ["C", 0.6667, 0.1667, 0.4435], ["C", 0.8333, 0.5, 0.4435], ["C", 0.0, 0.8333, 0.4435], ["C", 0.0, 0.3333, 0.4435], ["Si", 0.1667, 0.6667, 0.405], ["Si", 0.3333, 0.0, 0.405], ["Si", 0.1667, 0.1667, 0.405], ["Si", 0.3333, 0.5, 0.405], ["Si", 0.5, 0.8333, 0.405], ["Si", 0.5, 0.3333, 0.405], ["Si", 0.6667, 0.6667, 0.405], ["Si", 0.8333, 0.0, 0.405], ["Si", 0.6667, 0.1667, 0.405], ["Si", 0.8333, 0.5, 0.405], ["Si", 0.0, 0.8333, 0.405], ["Si", 0.0, 0.3333, 0.405], ["C", 1.0, 0.5, 0.3923], ["C", 0.1667, 0.8333, 0.3923], ["C", 0.0, 0.0, 0.3923], ["C", 0.1667, 0.3333, 0.3923], ["C", 0.3333, 0.6667, 0.3923], ["C", 0.3333, 0.1667, 0.3923], ["C", 0.5, 0.5, 0.3923], ["C", 0.6667, 0.8333, 0.3923], ["C", 0.5, 1.0, 0.3923], ["C", 0.6667, 0.3333, 0.3923], ["C", 0.8333, 0.6667, 0.3923], ["C", 0.8333, 0.1667, 0.3923], ["Si", 1.0, 0.5, 0.3536], ["Si", 0.1667, 0.8333, 0.3536], ["Si", 0.0, 0.0, 0.3536], ["Si", 0.1667, 0.3333, 0.3536], ["Si", 0.3333, 0.6667, 0.3536], ["Si", 0.3333, 0.1667, 0.3536], ["Si", 0.5, 0.5, 0.3536], ["Si", 0.6667, 0.8333, 0.3536], ["Si", 0.5, 1.0, 0.3536], ["Si", 0.6667, 0.3333, 0.3536], ["Si", 0.8333, 0.6667, 0.3536], ["Si", 0.8333, 0.1667, 0.3536], ["C", 0.1667, 0.6667, 0.3408], ["C", 0.3333, 0.0, 0.3408], ["C", 0.1667, 0.1667, 0.3408], ["C", 0.3333, 0.5, 0.3408], ["C", 0.5, 0.8333, 0.3408], ["C", 0.5, 0.3333, 0.3408], ["C", 0.6667, 0.6667, 0.3408], ["C", 0.8333, 0.0, 0.3408], ["C", 0.6667, 0.1667, 0.3408], ["C", 0.8333, 0.5, 0.3408], ["C", 0.0, 0.8333, 0.3408], ["C", 0.0, 0.3333, 0.3408], ["H", 0.1667, 0.6667, 0.3189], ["H", 0.3333, 0.0, 0.3189], ["H", 0.1667, 0.1667, 0.3189], ["H", 0.3333, 0.5, 0.3189], ["H", 0.5, 0.8333, 0.3189], ["H", 0.5, 0.3333, 0.3189], ["H", 0.6667, 0.6667, 0.3189], ["H", 0.8333, 0.0, 0.3189], ["H", 0.6667, 0.1667, 0.3189], ["H", 0.8333, 0.5, 0.3189], ["H", 0.0, 0.8333, 0.3189], ["H", 0.0, 0.3333, 0.3189], ["Si", 0.0024, 0.5041, 0.9985], ["Si", 0.1665, 0.8328, 0.9984], ["Si", 0.9963, 0.9968, 0.0094], ["Si", 0.1666, 0.3356, 0.009], ["Si", 0.3346, 0.6691, 0.9972], ["Si", 0.3292, 0.1634, 0.9983], ["Si", 0.498, 0.4936, 0.9976], ["Si", 0.6648, 0.8345, 0.9991], ["Si", 0.4991, 0.9998, 0.9977], ["Si", 0.6721, 0.3315, 0.9977], ["Si", 0.8275, 0.6647, 0.997], ["Si", 0.8452, 0.1691, 1.0], ["C", 0.1686, 0.668, 0.012], ["C", 0.3326, 0.0003, 0.0118], ["C", 0.1654, 0.1662, 0.0138], ["C", 0.3354, 0.5008, 0.0122], ["C", 0.4987, 0.8338, 0.012], ["C", 0.5004, 0.3292, 0.0112], ["C", 0.6626, 0.6646, 0.0114], ["C", 0.8318, 0.999, 0.0142], ["C", 0.6721, 0.1654, 0.0112], ["C", 0.8338, 0.5014, 0.0114], ["C", 0.9976, 0.8304, 0.0126], ["C", 0.0014, 0.3373, 0.0141], ["Si", 0.1678, 0.6678, 0.0504], ["Si", 0.3345, 0.0, 0.0504], ["Si", 0.1675, 0.1666, 0.0533], ["Si", 0.3346, 0.5018, 0.0517], ["Si", 0.4988, 0.8332, 0.0504], ["Si", 0.5013, 0.3323, 0.0502], ["Si", 0.6654, 0.6651, 0.0502], ["Si", 0.8312, 0.999, 0.0525], ["Si", 0.6673, 0.1662, 0.0503], ["Si", 0.8328, 0.5005, 0.0502], ["Si", 0.9988, 0.8311, 0.0518], ["Si", 0.9993, 0.3348, 0.0525], ["C", 0.1667, 0.5, 0.0641], ["C", 0.3333, 0.8333, 0.0641], ["C", 0.1667, 1.0, 0.0641], ["C", 0.3333, 0.3333, 0.0641], ["C", 0.5, 0.6667, 0.0641], ["C", 0.5, 0.1667, 0.0641], ["C", 0.6667, 0.5, 0.0641], ["C", 0.8333, 0.8333, 0.0641], ["C", 0.6667, 1.0, 0.0641], ["C", 0.8333, 0.3333, 0.0641], ["C", 0.0, 0.6667, 0.0641], ["C", 0.0, 0.1667, 0.0641], ["Si", 0.1667, 0.5, 0.1027], ["Si", 0.3333, 0.8333, 0.1027], ["Si", 0.1667, 1.0, 0.1027], ["Si", 0.3333, 0.3333, 0.1027], ["Si", 0.5, 0.6667, 0.1027], ["Si", 0.5, 0.1667, 0.1027], ["Si", 0.6667, 0.5, 0.1027], ["Si", 0.8333, 0.8333, 0.1027], ["Si", 0.6667, 1.0, 0.1027], ["Si", 0.8333, 0.3333, 0.1027], ["Si", 0.0, 0.6667, 0.1027], ["Si", 0.0, 0.1667, 0.1027], ["C", 0.1667, 0.6667, 0.1156], ["C", 0.3333, 0.0, 0.1156], ["C", 0.1667, 0.1667, 0.1156], ["C", 0.3333, 0.5, 0.1156], ["C", 0.5, 0.8333, 0.1156], ["C", 0.5, 0.3333, 0.1156], ["C", 0.6667, 0.6667, 0.1156], ["C", 0.8333, 0.0, 0.1156], ["C", 0.6667, 0.1667, 0.1156], ["C", 0.8333, 0.5, 0.1156], ["C", 0.0, 0.8333, 0.1156], ["C", 0.0, 0.3333, 0.1156], ["Si", 0.1667, 0.6667, 0.1541], ["Si", 0.3333, 0.0, 0.1541], ["Si", 0.1667, 0.1667, 0.1541], ["Si", 0.3333, 0.5, 0.1541], ["Si", 0.5, 0.8333, 0.1541], ["Si", 0.5, 0.3333, 0.1541], ["Si", 0.6667, 0.6667, 0.1541], ["Si", 0.8333, 0.0, 0.1541], ["Si", 0.6667, 0.1667, 0.1541], ["Si", 0.8333, 0.5, 0.1541], ["Si", 0.0, 0.8333, 0.1541], ["Si", 0.0, 0.3333, 0.1541], ["C", 1.0, 0.5, 0.1668], ["C", 0.1667, 0.8333, 0.1668], ["C", 0.0, 0.0, 0.1668], ["C", 0.1667, 0.3333, 0.1668], ["C", 0.3333, 0.6667, 0.1668], ["C", 0.3333, 0.1667, 0.1668], ["C", 0.5, 0.5, 0.1668], ["C", 0.6667, 0.8333, 0.1668], ["C", 0.5, 1.0, 0.1668], ["C", 0.6667, 0.3333, 0.1668], ["C", 0.8333, 0.6667, 0.1668], ["C", 0.8333, 0.1667, 0.1668], ["Si", 1.0, 0.5, 0.2055], ["Si", 0.1667, 0.8333, 0.2055], ["Si", 0.0, 0.0, 0.2055], ["Si", 0.1667, 0.3333, 0.2055], ["Si", 0.3333, 0.6667, 0.2055], ["Si", 0.3333, 0.1667, 0.2055], ["Si", 0.5, 0.5, 0.2055], ["Si", 0.6667, 0.8333, 0.2055], ["Si", 0.5, 1.0, 0.2055], ["Si", 0.6667, 0.3333, 0.2055], ["Si", 0.8333, 0.6667, 0.2055], ["Si", 0.8333, 0.1667, 0.2055], ["C", 0.1667, 0.6667, 0.2184], ["C", 0.3333, 0.0, 0.2184], ["C", 0.1667, 0.1667, 0.2184], ["C", 0.3333, 0.5, 0.2184], ["C", 0.5, 0.8333, 0.2184], ["C", 0.5, 0.3333, 0.2184], ["C", 0.6667, 0.6667, 0.2184], ["C", 0.8333, 0.0, 0.2184], ["C", 0.6667, 0.1667, 0.2184], ["C", 0.8333, 0.5, 0.2184], ["C", 0.0, 0.8333, 0.2184], ["C", 0.0, 0.3333, 0.2184], ["H", 0.1667, 0.6667, 0.2402], ["H", 0.3333, 0.0, 0.2402], ["H", 0.1667, 0.1667, 0.2402], ["H", 0.3333, 0.5, 0.2402], ["H", 0.5, 0.8333, 0.2402], ["H", 0.5, 0.3333, 0.2402], ["H", 0.6667, 0.6667, 0.2402], ["H", 0.8333, 0.0, 0.2402], ["H", 0.6667, 0.1667, 0.2402], ["H", 0.8333, 0.5, 0.2402], ["H", 0.0, 0.8333, 0.2402], ["H", 0.0, 0.3333, 0.2402], ["O", 0.8936, 0.1746, 0.9681], ["Nd", 0.926, 0.433, 0.8145], ["O", 0.2288, 0.9625, 0.7137], ["Nd", 0.2584, 0.8123, 0.6827], ["Ba", 0.6179, 0.5399, 0.8575], ["O", 0.9792, 0.2786, 0.8412], ["Ba", 0.5296, 0.2577, 0.6243], ["O", 0.0456, 0.6042, 0.7046], ["O", 0.7617, 0.7113, 0.7268], ["O", 0.5663, 0.5512, 0.6532], ["O", 0.6327, 0.2758, 0.6953], ["O", 0.301, 0.6043, 0.7345], ["O", 0.7213, 0.9496, 0.6466], ["O", 0.7751, 0.2182, 0.9004], ["O", 0.3491, 0.976, 0.6468], ["Ba", 0.287, 0.829, 0.9268], ["O", 0.3398, 0.6591, 0.9646], ["O", 0.2445, 0.292, 0.7267], ["O", 0.775, 0.9407, 0.9129], ["Nd", 0.494, 0.2865, 0.9366], ["O", 0.9194, 0.9179, 0.7811], ["O", 0.6276, 0.3143, 0.7685], ["O", 0.4249, 0.111, 0.9041], ["O", 0.8366, 0.1816, 0.5917], ["O", 0.0166, 0.0105, 0.8464], ["Ba", 0.4637, 0.7769, 0.8224], ["O", 0.7121, 0.3591, 0.5914], ["O", 0.6492, 0.8275, 0.5933], ["Ba", 0.1651, 0.7288, 0.7504], ["Nd", 0.337, 0.4753, 0.6267], ["O", 0.8279, 0.6767, 0.9643], ["Nd", 0.7401, 0.7325, 0.6254], ["O", 0.3542, 0.9729, 0.7856], ["O", 0.6789, 0.3244, 0.9644], ["Ba", 0.1234, 0.8553, 0.8172], ["Nd", 0.5887, 0.1601, 0.867], ["Nd", 0.4825, 0.8601, 0.6234], ["O", 0.4147, 0.5858, 0.8587], ["O", 0.6463, 0.9947, 0.8514], ["Nd", 0.2044, 0.0733, 0.8793], ["O", 0.1494, 0.34, 0.5941], ["O", 0.9881, 0.9928, 0.5946], ["O", 0.1279, 0.6094, 0.835], ["O", 0.2936, 0.1621, 0.9662], ["O", 0.1958, 0.2517, 0.6499], ["Ba", 0.4786, 0.077, 0.7382], ["O", 0.4972, 0.0051, 0.9646], ["O", 0.1484, 0.5546, 0.9071], ["Nd", 0.1747, 0.4684, 0.8672], ["O", 0.4792, 0.4753, 0.9649], ["O", 0.3163, 0.1538, 0.5936], ["Ba", 0.3553, 0.225, 0.689], ["O", 0.8722, 0.1691, 0.7136], ["Nd", 0.0229, 0.1391, 0.8069], ["Ba", 0.8942, 0.538, 0.9255], ["O", 0.0847, 0.8726, 0.9049], ["Ba", 0.9701, 0.5332, 0.6153], ["Nd", 0.4562, 0.2108, 0.8027], ["Ba", 0.1173, 0.4063, 0.6925], ["Nd", 0.9537, 0.1572, 0.6258], ["Ba", 0.5265, 0.7009, 0.7009], ["O", 0.9579, 0.7599, 0.6462], ["Ba", 0.5786, 0.6782, 0.9295], ["Nd", 0.2918, 0.4337, 0.7645], ["O", 0.1599, 0.8093, 0.5922], ["O", 0.5074, 0.4992, 0.5947], ["Ba", 0.8054, 0.5708, 0.6879], ["O", 0.2554, 0.237, 0.7953], ["O", 0.686, 0.8653, 0.967], ["O", 0.1286, 0.2307, 0.896], ["O", 0.6744, 0.3481, 0.835], ["O", 0.9378, 0.6125, 0.7833], ["Nd", 0.8715, 0.0839, 0.8741], ["Nd", 0.7162, 0.1252, 0.6803], ["Nd", 0.7533, 0.67, 0.7713], ["O", 0.3319, 0.6612, 0.5945], ["Ba", 0.8534, 0.3647, 0.7438], ["Nd", 0.7085, 0.0766, 0.9385], ["Nd", 0.1509, 0.9572, 0.6225], ["O", 0.1472, 0.8321, 0.9662], ["O", 0.5023, 0.0212, 0.5925], ["O", 0.3225, 0.6529, 0.6556], ["O", 0.8399, 0.6617, 0.592], ["O", 0.5225, 0.5982, 0.787], ["O", 0.6193, 0.4754, 0.9065], ["Ba", 0.0021, 0.016, 0.7309], ["O", 0.0062, 0.4886, 0.9663], ["O", 0.9052, 0.3074, 0.6521], ["Ba", 0.1566, 0.3939, 0.9419], ["O", 0.3617, 0.083, 0.8446], ["Ba", 0.9925, 0.9432, 0.9438], ["O", 0.4939, 0.9195, 0.6988], ["O", 0.0327, 0.3476, 0.7811]]}, "definitions": "The barrier for holes is the channel's valence edge less the insulator's, and that for electrons is the insulator's conduction edge less the channel's. By our own rule, the glass's valence edge passes over one filled level for every 20 anions, which in oxides usually puts it 0.2 to 0.7 eV under the highest, and with nitrogen can put it further. Its conduction edge passes over up to as many empty levels that are spread over fewer than ten atoms.", "run_times": ["r²SCAN and HSE06 on the channel's crystal in our DFT code (8 atoms): 8 s on 16 vCPUs (Intel Xeon).", "melt, quench and vibrations of the glass with PET-MAD, 6 runs (90 atoms): 1,084 to 1,585 s each on 4 vCPUs (AMD EPYC).", "r²SCAN relaxation of the glass in our DFT code, 6 runs (90 atoms): 203 to 936 s each on 16 vCPUs (AMD EPYC, Intel Xeon).", "levels of the glass in our DFT code, once with HSE06 and twice with dielectric-dependent PBE0, 6 runs (90 atoms): 260 to 542 s each on 16 vCPUs (AMD EPYC).", "melt and quench of the insulator on the channel with PET-MAD, 10 runs (261 atoms): 776 to 1,365 s each on 16 vCPUs (AMD EPYC, Intel Xeon).", "r²SCAN relaxation of the stack in our DFT code, 10 runs (357 atoms): 245 to 830 s each on 16 vCPUs (AMD EPYC, Intel Xeon)."]}